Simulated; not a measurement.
{"material": "amorphous Hf₅₈Ta₂₈Zr₉Al₅ oxide", "family": "amorphous high-κ oxides", "design": {"base": "Hf", "second": "Ta", "second_percent": 28, "third": "Al", "third_percent": 5, "fourth": "Zr", "fourth_percent": 9, "nitrogen": 0}, "nominal_atomic_percent": {"Al": 1.61, "Hf": 18.62, "O": 67.9, "Ta": 8.99, "Zr": 2.89}, "method": "One cell of this glass, which learned potentials quenched from the melt and DFT then relaxed. One cell's values scatter about the glass's. Springs kept the hot anions from pairing. So fast a quench leaves more disorder than a real glass has, and the composition may really crystallise or unmix. VASP then calculated the cells in r²SCAN+rVV10 at one k-point, without spin. A cell counts as relaxed if no force is over 0.15 eV/Å. A learned potential proposes how the ions follow a strain or a field, and directions in which it slides are pinned. That can leave one cell's modulus a fifth too high. The moduli are Voigt's averages, an upper bound. Neighbours are counted within 1.32 times the cation's usual distance to its three nearest anions, and their means are over the cations. The mean bond length averages each kind of bond's median. The formation energy is from the elements' crystals and molecules, whose runs had their own cutoff and k-meshes, with no correction. The electrons' responses are plain r²SCAN's. The spectrum is of independent electrons on a finer mesh, with the empty bands raised by HSE06's shift. Tauc's line is fitted where α is 30,000 to 200,000 per cm, and no gap is given where it ends well below the cells' lowest transitions. The index is at 633 nm, from ε∞ in a finite field, with that spectrum's dispersion.", "check_against_measurements": {"summary": "Against measurements on dense films and bulk glasses of oxides and oxynitrides, this method's mean error, and its root-mean-square error in a change, were: density 1% low and 5% (45 cases); Young's modulus 18% low and 21% (29 cases); index 1% high and 3% (34 cases); dielectric constant κ 3% low and 37% (76 cases); Tauc gap 13% low and 23% (31 cases, and 1 with no value). Over amorphous materials of all sorts, they were 1% high and 2% for 50 bond lengths, and 1% high and 13% for 53 coordination numbers. No formation energy or thermal conductivity was compared.", "properties": {"density": {"bar": "met", "least_change_taken_as_resolved": "12%"}, "Young's modulus": {"bar": "missed, with an error in a change of 21% (23% among films), against a bar of 11% and 64% for predicting no change", "least_change_taken_as_resolved": "26%"}, "refractive index": {"bar": "missed, with an error in a change of 4.1% among films, against a bar of 3.5% and 19% for predicting no change", "least_change_taken_as_resolved": "7%"}, "dielectric constant κ": {"bar": "missed, with an error in a change of 37% (45% among films), against a bar of 15% and 90% for predicting no change", "least_change_taken_as_resolved": "57%"}, "Tauc gap": {"bar": "missed, with an error in a change of 23%, against a bar of 9% and 39% for predicting no change", "least_change_taken_as_resolved": "26%"}, "mean bond length": {"bar": "missed, with an error in a change of 2.7% among films, against a bar of 2% and 22% for predicting no change", "least_change_taken_as_resolved": "4%"}, "mean coordination number": {"bar": "missed, with an error in a change of 13% (15% among films), against a bar of 10% and 69% for predicting no change", "least_change_taken_as_resolved": "17%"}}}, "atoms_in_the_cell": {"Al": 1, "Hf": 19, "O": 68, "Ta": 9, "Zr": 3}, "density_g_per_cm3": 8.464, "youngs_modulus_gpa": 127.038, "mean_coordination": 6.188, "mean_bond_length_angstrom": 2.07, "formation_energy_ev_per_atom": -3.489, "static_dielectric_constant": 18.575, "refractive_index": 2.099, "tauc_gap_ev": 4.899, "bulk_modulus_gpa": 118.181, "shear_modulus_gpa": 48.09, "electronic_dielectric_constant": 4.261, "hse06_gap_between_levels_at_gamma_ev": 4.903, "failures": [], "structure_from_the_learned_potential": {"cubic_cell_side_angstrom": 10.839, "positions_angstrom": {"Al": [[4.421, 0.147, 1.642]], "Hf": [[7.212, 4.134, 6.06], [2.115, 5.71, 10.191], [6.053, 6.687, 7.971], [9.143, 2.613, 0.703], [4.566, 4.22, 3.963], [9.645, 6.368, 5.854], [9.898, 6.204, 1.685], [4.061, 3.326, 7.579], [6.443, 7.228, 4.757], [2.076, 2.234, 10.624], [0.569, 8.298, 7.608], [9.646, 3.221, 3.81], [4.36, 1.06, 4.922], [2.004, 9.209, 10.314], [8.709, 8.35, 9.333], [5.075, 3.325, 0.593], [7.329, 0.952, 3.819], [5.192, 9.42, 9.736], [2.994, 6.532, 6.572]], "O": [[4.989, 7.151, 6.204], [5.24, 2.788, 9.284], [8.64, 1.804, 2.48], [3.288, 7.138, 0.368], [0.976, 4.172, 3.709], [10.72, 1.977, 8.153], [3.291, 2.572, 3.854], [1.161, 8.955, 1.27], [9.8, 6.739, 10.51], [9.01, 10.184, 8.029], [6.276, 0.269, 8.804], [0.876, 6.244, 6.487], [2.344, 3.41, 6.283], [2.298, 2.761, 8.745], [0.917, 10.369, 7.522], [4.132, 9.996, 5.665], [9.363, 4.296, 1.985], [4.629, 7.68, 8.891], [5.989, 7.977, 0.221], [9.708, 7.17, 7.924], [8.702, 0.089, 5.306], [0.268, 2.588, 0.449], [5.591, 5.303, 0.378], [3.157, 5.541, 4.875], [3.025, 10.683, 2.827], [5.421, 0.709, 3.172], [6.902, 8.734, 8.346], [8.988, 4.828, 4.831], [9.508, 4.683, 7.344], [6.942, 2.464, 0.305], [2.373, 8.464, 6.67], [1.095, 5.827, 1.174], [6.259, 0.752, 5.613], [8.669, 3.894, 9.987], [10.727, 9.786, 3.616], [2.13, 0.71, 5.367], [7.867, 9.877, 3.058], [3.089, 4.066, 0.086], [7.495, 2.579, 7.591], [3.818, 1.63, 0.766], [3.106, 5.241, 8.138], [5.121, 3.113, 5.655], [7.853, 2.684, 4.724], [0.266, 1.744, 3.427], [2.37, 7.931, 3.668], [8.266, 7.351, 1.754], [3.411, 10.005, 8.764], [5.518, 3.392, 2.475], [5.725, 4.725, 7.512], [7.668, 6.411, 9.215], [7.163, 8.95, 5.635], [8.373, 9.441, 0.115], [1.219, 0.329, 10.141], [10.711, 9.158, 9.467], [10.752, 2.92, 5.688], [1.744, 7.512, 9.153], [3.713, 9.766, 0.385], [7.553, 6.281, 6.437], [5.997, 10.39, 0.906], [6.239, 5.217, 4.511], [0.461, 4.893, 9.249], [3.834, 5.586, 2.492], [8.488, 7.427, 4.324], [10.771, 6.688, 3.415], [5.775, 7.706, 2.799], [8.9, 1.194, 9.95], [3.915, 1.282, 7.099], [10.245, 8.471, 5.877]], "Ta": [[9.346, 5.389, 9.145], [7.005, 1.955, 9.254], [1.489, 2.402, 4.635], [4.849, 6.707, 1.284], [7.23, 8.917, 1.474], [1.64, 9.444, 2.973], [9.155, 9.242, 4.538], [2.869, 10.458, 6.954], [10.432, 0.363, 8.946]], "Zr": [[7.255, 10.413, 6.914], [1.789, 5.91, 3.217], [0.733, 3.691, 7.468]]}}, "structure_relaxed_by_dft": {"cubic_cell_side_angstrom": 10.793, "positions_angstrom": {"Al": [[4.408, 0.149, 1.63]], "Hf": [[7.248, 4.132, 6.059], [2.092, 5.675, 10.137], [6.018, 6.666, 7.94], [9.09, 2.61, 0.706], [4.568, 4.214, 3.964], [9.598, 6.363, 5.808], [9.854, 6.19, 1.689], [4.068, 3.293, 7.539], [6.407, 7.215, 4.738], [2.075, 2.221, 10.583], [0.55, 8.269, 7.579], [9.609, 3.212, 3.787], [4.336, 1.04, 4.876], [2.012, 9.132, 10.284], [8.669, 8.304, 9.311], [5.059, 3.324, 0.606], [7.298, 0.967, 3.811], [5.176, 9.397, 9.686], [2.974, 6.501, 6.56]], "O": [[4.955, 7.118, 6.182], [5.233, 2.792, 9.254], [8.617, 1.792, 2.475], [3.236, 7.124, 0.365], [0.959, 4.158, 3.68], [10.656, 1.965, 8.113], [3.28, 2.566, 3.817], [1.164, 8.914, 1.292], [9.747, 6.69, 10.466], [8.993, 10.107, 8.006], [6.266, 0.281, 8.784], [0.867, 6.181, 6.468], [2.346, 3.368, 6.246], [2.289, 2.736, 8.703], [0.917, 10.332, 7.497], [4.129, 9.932, 5.623], [9.318, 4.282, 1.951], [4.584, 7.631, 8.868], [5.97, 7.948, 0.211], [9.666, 7.12, 7.897], [8.677, 0.128, 5.313], [0.257, 2.592, 0.425], [5.575, 5.294, 0.357], [3.141, 5.509, 4.86], [3.034, 10.658, 2.833], [5.407, 0.708, 3.135], [6.854, 8.702, 8.323], [8.953, 4.836, 4.765], [9.365, 4.656, 7.275], [6.911, 2.444, 0.339], [2.354, 8.425, 6.64], [1.076, 5.802, 1.168], [6.224, 0.746, 5.578], [8.567, 3.809, 9.864], [10.66, 9.768, 3.601], [2.117, 0.684, 5.326], [7.826, 9.851, 3.061], [3.074, 4.048, 0.084], [7.465, 2.524, 7.521], [3.813, 1.627, 0.761], [3.09, 5.186, 8.11], [5.085, 3.082, 5.631], [7.828, 2.69, 4.714], [0.273, 1.723, 3.375], [2.375, 7.909, 3.667], [8.21, 7.312, 1.74], [3.394, 9.959, 8.741], [5.534, 3.379, 2.484], [5.728, 4.696, 7.478], [7.618, 6.385, 9.194], [7.149, 8.93, 5.624], [8.378, 9.408, 0.133], [1.225, 0.317, 10.122], [10.685, 9.101, 9.442], [10.697, 2.91, 5.65], [1.732, 7.448, 9.092], [3.706, 9.715, 0.407], [7.521, 6.304, 6.411], [5.983, 10.363, 0.87], [6.227, 5.209, 4.516], [0.428, 4.855, 9.192], [3.824, 5.548, 2.467], [8.446, 7.408, 4.297], [10.729, 6.682, 3.418], [5.737, 7.699, 2.781], [8.869, 1.163, 9.93], [3.902, 1.258, 7.077], [10.211, 8.43, 5.855]], "Ta": [[9.278, 5.346, 9.09], [7.003, 1.979, 9.228], [1.492, 2.392, 4.587], [4.818, 6.697, 1.263], [7.196, 8.896, 1.472], [1.635, 9.431, 2.991], [9.103, 9.228, 4.537], [2.855, 10.4, 6.918], [10.399, 0.357, 8.945]], "Zr": [[7.231, 10.405, 6.908], [1.793, 5.902, 3.208], [0.734, 3.664, 7.42]]}}, "run_times": ["melt and quench on the learned potential PET-MAD-S 1.6 (with VASP's single points, to correct its pressure), 6 runs (96 to 100 atoms): 3,994 to 6,217 s each on 4 vCPUs (AMD EPYC, Intel Xeon).", "r²SCAN+rVV10 relaxation in VASP, 6 runs (96 to 100 atoms): 248 to 833 s each on 16 vCPUs (AMD EPYC, Intel Xeon).", "r²SCAN response to a field in VASP, 4 runs (96 to 100 atoms): 869 to 1,505 s each on 16 vCPUs (AMD EPYC, Intel Xeon).", "r²SCAN+rVV10 force constants in VASP, 4 runs (96 to 100 atoms): 396 to 1,139 s each on 16 vCPUs (AMD EPYC, Intel Xeon).", "r²SCAN+rVV10 elastic constants in VASP, with no result, 2 runs: 1,178 to 1,482 s each on 16 vCPUs (Intel Xeon).", "HSE06 levels in VASP, 4 runs (96 to 100 atoms): 171 to 218 s each on 16 vCPUs (AMD EPYC, Intel Xeon).", "r²SCAN optical spectrum in VASP, 4 runs (96 to 100 atoms): 606 to 792 s each on 16 vCPUs (AMD EPYC, Intel Xeon).", "r²SCAN+rVV10 elastic constants in VASP, 4 runs (96 to 100 atoms): 997 to 1,301 s each on 16 vCPUs (Intel Xeon)."]}